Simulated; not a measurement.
{"step": "CH3OH* → CH3O* + H*", "covered_by": "acac*, 3 in the cell, or 1.8 a nm²", "abbreviations": {"acac": "acetylacetonate, C5H7O2"}, "face": "Ru(10-15)", "about": "Part of a network of reactions for the thermal atomic layer deposition of Ru on itself. The slab was cut from the crystal at rev-vdW-DF2's lattice (a = 2.711, c = 4.276 Å), and is 7.2 Å thick, with its lowest 50% of atoms held. It has narrow (0001) terraces, between steps of both close-packed sorts. In rev-vdW-DF2's tests of this slab with Cl, CO and an adatom, a finer k-mesh than the energies' moved an energy of adsorption by up to 0.01 eV (0.6%), a wider cell (where the site was the same) by 0.01 eV (0.6%), and more held layers by 0.13 eV (7.0%), where the percentages are of those energies' mean size.", "method": "Plane-wave PAW DFT in our DFT code. rev-vdW-DF2 made the structures and vibrations, from starts that learned potentials proposed, and r²SCAN+rVV10, optB88-vdW and RPBE are single points on those structures. optB88-vdW is close kin to rev-vdW-DF2, so their agreement shows little. RPBE has no dispersion, so it binds large fragments too weakly, to the slab and to each other. A star marks what is adsorbed. Energies are electronic, with no zero-point energy unless they say so. PET-MAD ran with D3 dispersion. The slab is Ru100, with its lowest 50 atoms held, in a cell of 1.69 nm² by 25 Å, with a dipole correction. Its k-mesh is 2×2 shifted for structures and 2×2 shifted for energies, which are extrapolated from a Gaussian smearing of 0.2 eV. Each energy had a search for lower electronic states. rev-vdW-DF2's also tested for a magnet, and the other methods have spin only where it found one. In a bond or a structure the slab's atoms are marked (s) and the layer's (l), and z is from the slab's highest atom under the layer alone. Atoms count as bonded within 1.22 times the sum of their covalent radii plus 0.1 Å, and hollows of different stacking aren't told apart. Wavenumbers are with the slab held still, so by the reduced mass the stretch of a bond to one of its atoms is too low, by up to about half where that atom is much the lighter. The layer is held still too, so the stretch of a heavy atom's bond to one of its light atoms can be several times too low. The layer's copies are spectators, and whatever the equation names is added to them. Every structure has that same count, which stay whole on the slab but are arranged anew, and its energy is taken against the layer alone, as its own search arranged it, which needn't be the lowest way. What is added can squeeze the spectators into the rest of a small cell, which can cost more than on a wide face at this coverage. Only a metal atom that is added, bare or in a complex, may bond to spectators, and not if one of its ligands is their like. Any other bond to one counts as another species, and so as another step. Whether such a layer would form, or last at a process's temperature, isn't tested here. Each reactant and product is at its lowest found, in a cell of its own with the whole layer.", "the_layer_alone_in_rev-vdW-DF2": {"copies_by_their_bonds": {"C to 1 Ru (×2); O to 1 Ru; O to 2 Ru": 1, "O to 2 Ru (×2)": 1, "C to 1 Ru (×2); O to 1 Ru (×2)": 1}}, "search": "The learned potential PET-MAD began 18 scans and 40 guesses with the bonds half made, tried tops in 64 further arrangements of the spectators, and refined the lowest. DFT tried 3 of its lowest paths, and a lower one may exist. Moves between sites, of the spectators too, are taken to be faster than the step.", "known_errors": ["Against 15 barriers of small molecules on Ru, Rh, Ir and NiAl, derived from measurements (three are those of functionals that match molecular beams, one of them RPBE), the mean absolute error was 0.41 eV (46% of the mean size) in rev-vdW-DF2, 0.50 (55%) in r²SCAN+rVV10, 0.35 (39%) in optB88-vdW and 0.16 (18%) in RPBE. On average rev-vdW-DF2 put the 7 from the gas 0.56 eV (77%) too low, the 5 splittings on the surface 0.29 eV (31%) too low and the 3 recombinations 0.28 eV (22%) too high. In rev-vdW-DF2, 29 differences between them of over 0.2 eV (0.87 on average) were 58% off, and 86% had the right sign. So rev-vdW-DF2 missed our pass mark (0.2 eV and 25%, with differences under 50% off and 85% right in sign). RPBE met it. Trends between faces are barely tested. No measured case had a halogen, a precursor or a large ligand, or was on Mo or a silicide.", "That check is of clean faces. Among spectators only two values were checked, water's binding among O on Ru and CO's barrier to burning among O on Rh (with 0.44 of a layer, against the measured 0.5), and the mean absolute error was 0.18 eV (20% of the mean size) in rev-vdW-DF2, 0.33 (37%) in r²SCAN+rVV10, 0.18 (21%) in optB88-vdW and 0.27 (30%) in RPBE. These are too few for a pass.", "A lower arrangement may exist. A fragment that is no step's reactant has seldom had such a start.", "Of 161 random states and tops on covered faces, a search twice as long from another seed found one lower by over 0.1 eV for 29 (18%), by 1.12 eV at most, and only a higher one for 25. It found one for 1 of the 2 that had none.", "In 14 random cases with no spin in the narrower cells, VASP's r²SCAN+rVV10 gave the saddles' heights over their two ends within 0.008 eV of this program's on average (1.0% of their mean size), and 0.04 eV at worst."], "outcome": "The top is a saddle that was converged on DFT's forces, with a negative curvature along its mode. DFT relaxations from its two sides gave the structures before and after it. Those could stop at 0.05 eV/Å, so either may be a shelf and no true minimum.", "top_above_the_reactants_eV": {"covered": {"rev-vdW-DF2": 1.24, "r²SCAN+rVV10": 1.36, "optB88-vdW": 1.16, "RPBE": 0.9, "range": "0.46 eV, 39% of their mean size (0.20 eV without RPBE)"}, "clean": {"rev-vdW-DF2": 0.4, "r²SCAN+rVV10": 0.45, "optB88-vdW": 0.46, "RPBE": 0.58}}, "top_above_the_free_molecule_eV": {"covered": {"rev-vdW-DF2": -0.25, "r²SCAN+rVV10": -0.34, "optB88-vdW": -0.27, "RPBE": 0.39, "range": "0.73 eV, 234% of their mean size (0.09 eV without RPBE)", "signs": "differ, but only by RPBE's"}, "clean": {"rev-vdW-DF2": -0.62, "r²SCAN+rVV10": -0.74, "optB88-vdW": -0.58, "RPBE": 0.17}}, "top_above_the_products_eV": {"covered": {"rev-vdW-DF2": 1.82, "r²SCAN+rVV10": 2.01, "optB88-vdW": 1.72, "RPBE": 1.41, "range": "0.60 eV, 34% of their mean size (0.29 eV without RPBE)"}, "clean": {"rev-vdW-DF2": 1.23, "r²SCAN+rVV10": 1.34, "optB88-vdW": 1.29, "RPBE": 1.33}}, "reaction_energy_eV": {"covered": {"rev-vdW-DF2": -0.59, "r²SCAN+rVV10": -0.65, "optB88-vdW": -0.56, "RPBE": -0.51, "range": "0.14 eV, 24% of their mean size (0.09 eV without RPBE)", "signs": "agree"}, "clean": {"rev-vdW-DF2": -0.82, "r²SCAN+rVV10": -0.89, "optB88-vdW": -0.83, "RPBE": -0.75}}, "rise_of_the_top_from_the_clean_face_eV": {"rev-vdW-DF2": 0.37, "r²SCAN+rVV10": 0.4, "optB88-vdW": 0.31, "RPBE": 0.22, "range": "0.18 eV, 55% of their mean size (0.09 eV without RPBE)", "signs": "agree"}, "rates": {"about": "By transition-state theory, at kT/h over the highest in free energy of the top and the two sides, with no tunnelling, diffusion or count of equivalent paths. Where two fragments meet, a constant is per site, and is to be multiplied by both coverages. The adsorbate's atoms vibrate harmonically on a rigid slab, with imaginary modes and those under 50 cm⁻¹ raised to that, which understates the entropy of what is loosely bound. They leave out the layer's own vibrations and the entropy of its arrangements.", "°C": [200, 300, 400], "forward": {"rev-vdW-DF2_zero_point_change_to_the_top_eV": -0.23, "rev-vdW-DF2_prefactor_over_the_top_at_300_°C_per_s": "8.1e+12", "log10_rate_constant_per_s": {"rev-vdW-DF2": [2.1, 4.1, 5.5], "r²SCAN+rVV10": [0.8, 3.0, 4.5], "optB88-vdW": [2.9, 4.7, 6.0], "RPBE": [5.7, 7.0, 8.0], "range": [4.9, 4.0, 3.5], "range_without_RPBE": [2.1, 1.7, 1.5]}}, "backward": {"rev-vdW-DF2_zero_point_change_to_the_top_eV": -0.07, "rev-vdW-DF2_prefactor_over_the_top_at_300_°C_per_s": "1.3e+13", "log10_rate_constant_per_s": {"rev-vdW-DF2": [-5.6, -2.3, 0.0], "r²SCAN+rVV10": [-7.6, -4.0, -1.4], "optB88-vdW": [-4.5, -1.4, 0.8], "RPBE": [-1.3, 1.3, 3.1], "range": [6.3, 5.3, 4.5], "range_without_RPBE": [3.1, 2.6, 2.2]}}, "from_the_gas": {"about": "Of an ideal gas that is trapped at every collision, and then either leaves or takes this step, on 15 sites a nm². It assumes a free way to where the path begins, which may be a ready hole in the layer, so the real chance may be orders of magnitude lower.", "collisions_per_site_and_s_at_10_Pa": [14000.0, 13000.0, 12000.0], "log10_chance_per_collision_if_the_way_in_is_free": {"rev-vdW-DF2": [-0.1, -0.3, -0.6], "r²SCAN+rVV10": [0.0, -0.1, -0.2], "optB88-vdW": [-0.1, -0.2, -0.5], "RPBE": [-6.2, -5.6, -5.2], "range": [6.2, 5.5, 5.0], "range_without_RPBE": [0.1, 0.2, 0.4]}}}, "in_rev-vdW-DF2": {"apart": {"CH3OH*": "O to 1 Ru", "CH3O*": "O to 2 Ru", "H*": "H to 3 Ru"}, "along_the_path": {"before": {"eV_against_the_top_on_the_structures_mesh": -0.55, "parting_O5–H6_Å": 0.98, "bonded": "O to 1 Ru"}, "top": {"eV_against_the_top_on_the_structures_mesh": 0.0, "parting_O5–H6_Å": 1.38, "bonded": "O to 1 Ru; H to 2 Ru"}, "after": {"eV_against_the_top_on_the_structures_mesh": -0.82, "parting_O5–H6_Å": 2.69, "bonded": "O to 1 Ru; H to 2 Ru"}}, "at_the_top": {"bonds_to_the_slab_Å": {"O5–Ru(s)": [2.08], "H6–Ru(s)": [1.88, 1.94]}, "own_bonds_Å": {"C1–H2": 1.11, "C1–H3": 1.1, "C1–H4": 1.1, "C1–O5": 1.42}, "bader_charge_e": -0.33, "bader_charges_e": {"C1": 0.48, "H2": -0.0, "H3": 0.02, "H4": 0.0, "O5": -0.96, "H6": 0.13}, "work_function_eV": {"the_layer_alone": 4.04, "with_it": 3.96}, "wavenumbers_cm-1": "1053i 57 94 153 206 229 380 687 985 1015 1128 1136 1402 1413 1428 2859 2928 2957", "to_the_nearest_spectators_Å": ["H2–H(l) 2.31", "H3–O(l) 2.78", "O5–H(l) 3.25"], "structure_Å": "C1 0.00 0.00 2.60; H2 0.99 -0.12 2.12; H3 -0.31 1.06 2.51; H4 0.08 -0.28 3.66; O5 -0.96 -0.85 1.97; H6 -0.34 -1.82 1.22; Ru(s) -1.27 -0.73 -0.08; Ru(s) 0.11 -3.10 -0.08; H(l) 2.98 1.04 2.28; O(l) -2.78 2.16 1.87; H(l) -4.18 -1.07 1.55"}}, "notes": ["Some of the clean face's values are from a cell of another width."], "doubts": ["The barrier to getting through the layer from the gas has no estimate here, and may be what limits this step."], "run_times": ["a search for a fragment's layers with the learned potential PET-MAD (240 atoms): 7,437 s on 16 vCPUs (AMD EPYC).", "anneals by molecular dynamics, and relaxations with a learned potential, and not DFT (142 atoms): 126 s on one shared H100.", "relaxations with a learned potential, and not DFT (142 atoms): 3 s on one shared H100.", "rev-vdW-DF2 relaxation of a slab in our DFT code, 4 runs (142 atoms): 330 to 714 s each on 16 vCPUs (AMD EPYC).", "rev-vdW-DF2 single point on a slab in our DFT code, with a search for lower electronic states, 4 runs (142 to 148 atoms): 78 to 812 s each on 16 vCPUs (AMD EPYC).", "a search for a fragment's poses with the learned potential PET-MAD (106 atoms): 294 s on 16 vCPUs (Intel Xeon).", "a search for a step's saddles with the learned potential PET-MAD, 2 runs (106 to 148 atoms): 1,421 to 4,046 s each on 16 vCPUs (Intel Xeon).", "a search for a fragment's poses among spectators with the learned potential PET-MAD (148 atoms): 1,062 s on 16 vCPUs (AMD EPYC).", "rev-vdW-DF2 search for a saddle and its ends in our DFT code, with the learned potential PET-MAD choosing the steps (148 atoms): 3,341 s on 16 vCPUs (Intel Xeon).", "r²SCAN+rVV10 single point on a slab in our DFT code, with a search for lower electronic states, 2 runs (142 to 148 atoms): 312 to 1,121 s each on 16 vCPUs (AMD EPYC, Intel Xeon).", "optB88-vdW single point on a slab in our DFT code, with a search for lower electronic states, 2 runs (142 to 148 atoms): 164 to 242 s each on 16 vCPUs (Intel Xeon).", "RPBE single point on a slab in our DFT code, with a search for lower electronic states, 2 runs (142 to 148 atoms): 64 to 78 s each on 16 vCPUs (AMD EPYC).", "rev-vdW-DF2 force constants of an adsorbate by finite differences in our DFT code (148 atoms): 1,545 s on 16 vCPUs (AMD EPYC)."]}